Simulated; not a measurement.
{"case": "S in place of Si at the interface of CoSi₂(111) on Si(111), type B", "method": "The results below are calculated by density functional theory, and not measured. Each follows the name of its functional. The learned potential PET-MAD relaxed 174 starting structures. From its lowest, undistorted sites, forms found in other regions and displacements of the best, r²SCAN in our DFT code (PAW, 500 eV, Gaussian smearing of 0.1 eV) relaxed 24 to 0.02 eV/Å on a shifted 3×3 k-mesh, and gave the listed sites' values on 6×6. The slab has a dipole correction. Its two ends are held, at the distance that PET-MAD's relaxation or else the clean cell gave, unless r²SCAN's stress across it was over 0.3 GPa and so reset that. HSE06, also in our DFT code, ran on the whole cell at r²SCAN's structures. Its value is its difference from r²SCAN on 4×4, added to r²SCAN's. Taking that on 3×3 instead moves the energies and shifts that are given by up to 0.05 eV. For 4 of HSE06's sites our DFT code warned that a state with a gap or unpaired electrons might lie lower, which wasn't pursued. Band edges are the bulk crystal's in the same functional, placed in the cell by the potential at its atoms. For the lower density, only each region's lowest site, and any undistorted rival of a distorted one, were relaxed again by r²SCAN in a wider cell, with spin where they had it and values on 3×3. The meshes leave a change of under about 0.03 eV between the densities unresolved. A site has spin only where a moment is given. Nothing has spin–orbit coupling.", "check_against_measurements": "This method failed its check against measurements: r²SCAN missed 14 segregation and partition energies at silicides and germanides by 0.46 eV (root mean square), against 0.28 eV for guessing zero, though nearly all of those rest on one study each and about half weren't at equilibrium. Its shifts at the lowest site missed 22 measured changes in the effective barrier, mostly at unknown densities of dopant, by 0.26 eV, against 0.29 eV for guessing no change, and had the right sign for only 11 of the 15 that were 0.1 eV or more. No measurement tested the segregation energy from the semiconductor's interior, which site is lowest, the barriers themselves, or any value in HSE06 or at the lower density.", "numerical_checks": "In 24 cases at contacts, r²SCAN single points in VASP came within 0.08 eV of our DFT code's for one segregation energy each and any shift, and a finer k-mesh moved those by up to 0.04 eV. A longer search found no lower site for that energy but for a form of Se in Si that only a dense sheet can take. A slab thinner by a fifth moved four dopants' energies at one contact by up to 0.07 eV from the semiconductor's interior and 0.13 eV from the metal's.", "limits": "This is one ordered interface at 0 K, with one dopant atom in each cell. It has no steps, dislocations, vacancies, clusters or second phases, which can dominate a real sample, and nothing tests whether so much of the dopant would dissolve.", "interface": "Calculated figures here are r²SCAN's, unless another method is named. CoSi₂ (fluorite type, space group Fm-3m, with a = 5.32 Å before straining) is laid with its (111) face on Si(111), and its [−1 0 1] direction along the semiconductor's [1 0 −1]. The semiconductor has r²SCAN's own lattice, and the contact is strained to fit it, by +2.4% both along that direction and across it. That leaves it under a mean tension of 5.6 GPa, which a relaxed film lacks. That stress lowers a dopant's energy inside the contact by about 0.18 eV for each 5 Å³ that it adds, and does the opposite for one that shrinks the crystal. The Si ends in a plane of 4 Si. The next plane has 4 Si, and the one over it 4 Co. The bonds from the semiconductor to the contact, up to 1.2 times the sum of the covalent radii, are 4 Si–Co of 2.35 Å. In type B the silicide is turned by 180° about the normal. Each Co atom at the interface has eight Si neighbours. The slab has 29 Å of the semiconductor under 16 Å of the contact. The contact's far face is held on the strained crystal's sites, and is bare. Hydrogen closes every bond of the semiconductor's far face. The learned potential PET-MAD searched over where each crystal ends and how the two lie, with single atoms of Co and Si added or removed, and r²SCAN relaxed 5 of its lowest structures. The lowest of those was taken. Short anneals with that potential then found no lower arrangement of the same atoms. The search may have missed a lower structure, and kept only abrupt ones, so any mixing or further reaction of the two crystals is left out. The structure wasn't compared with a measured one.", "definitions": "The segregation energy is that of the cell with S on the lowest site found at the interface, less that with it on the lowest found in one side's interior, both in place of Si. It is negative where the dopant prefers the interface, which reaches from about 4.5 Å under the boundary to 2.9 Å over it. The boundary is the height at which Si, below, meets CoSi₂. The energies in sites count from that lowest site at the interface. Every cell is neutral and has one dopant, so in an interior too the dopants form a sheet. Its carriers can pass to the other side, 1 to 2 nm away, so that reference isn't a bulk crystal's at a set Fermi level. The shift is the doped cell's barrier for electrons less the clean cell's, from the electrostatic potential at the deep atoms of each side, so that it includes any band bending in the first 1 to 2 nm. The barrier for holes changes by as much the other way. A barrier lies between the Fermi level and a band edge of bulk Si, and is negative where the Fermi level is in that band. S was also tried in place of Co or as an interstitial, with DFT only where the potential put that near the lowest. Sites that replace different atoms are compared at the chemical potentials that the crystals Si and CoSi₂ set.", "warnings": ["In r²SCAN the fit leaves CoSi₂ under a mean tension of 5.6 GPa, which can move a misfitting dopant's energy there by tenths of an eV from a relaxed film's.", "Some of these results are doubtful; see the notes after them."], "dopant_density_in_1e14_per_cm2": 1.95, "segregation_energy_eV": {"from the interior of Si": {"r2SCAN": -1.59, "HSE06": -1.68}, "from the interior of CoSi₂": {"r2SCAN": -1.72, "HSE06": -1.57}}, "electron_barrier_shift_eV": {"r2SCAN": -0.26, "HSE06": -0.31}, "lowest_site_at_the_interface": {"relaxed_in": "r2SCAN", "place": "the second atomic layer of Si", "sort": "in place of Si", "height_over_the_boundary_A": -2.1, "neighbours": "2 Si at 2.18 to 2.32 Å", "replaces_atom": 71}, "partition_energy_eV": {"inside CoSi₂ less inside Si": {"r2SCAN": null, "HSE06": null}}, "barriers_eV": {"r2SCAN": {"clean": {"for electrons": 0.53, "for holes": 0.25}, "doped": {"for electrons": 0.27, "for holes": 0.51}}, "HSE06": {"clean": {"for electrons": 0.71, "for holes": 0.45}, "doped": {"for electrons": 0.4, "for holes": 0.76}}}, "at_a_lower_density_in_r2SCAN": {"dopant_density_in_1e14_per_cm2": 0.65, "segregation_energy_eV": {"from the interior of Si": -1.82, "from the interior of CoSi₂": -1.2}, "electron_barrier_shift_eV": -0.01, "neighbours_at_the_interface": "2 Si at 2.20 to 2.31 Å"}, "over_all_sorts_of_site_in_r2SCAN": {"lowest_sort": {"at the interface": "in place of Si", "inside Si": "in place of Si", "inside CoSi₂": "in place of Co"}, "segregation_energy_eV": {"from the interior of Si": -1.59, "from the interior of CoSi₂": -1.67}, "electron_barrier_shift_eV": -0.26}, "sites": [{"relaxed_in": "r2SCAN", "place": "the interior of Si", "sort": "in place of Si", "height_over_the_boundary_A": -14.7, "neighbours": "2 Si at 2.18 to 2.21 Å", "replaces_atom": 36, "an_atom_beside_it_bonds_to_one_beside_its_copy_in_the_next_cell": true, "largest_move_of_another_atom_A": 0.8, "counts_as_the_interface": false, "energy_eV": {"r2SCAN": 1.59, "HSE06": 1.68}, "raises_the_upper_ends_levels_against_the_lowers_by_eV": {"r2SCAN": 0.18}}, {"relaxed_in": "r2SCAN", "place": "the sixth atomic layer of Si", "sort": "in place of Si", "height_over_the_boundary_A": -8.3, "neighbours": "4 Si at 2.29 to 2.59 Å", "replaces_atom": 40, "counts_as_the_interface": false, "energy_eV": {"r2SCAN": 1.91}, "raises_the_upper_ends_levels_against_the_lowers_by_eV": {"r2SCAN": 0.57}}, {"relaxed_in": "r2SCAN", "place": "the third atomic layer of Si", "sort": "in place of Si", "height_over_the_boundary_A": -4.3, "neighbours": "4 Si at 2.36 to 2.53 Å", "replaces_atom": 70, "counts_as_the_interface": true, "energy_eV": {"r2SCAN": 1.76, "HSE06": 1.93}, "electron_barrier_shift_eV": {"r2SCAN": -0.49, "HSE06": -0.6}}, {"relaxed_in": "r2SCAN", "place": "the second atomic layer of Si", "sort": "in place of Si", "height_over_the_boundary_A": -2.1, "neighbours": "2 Si at 2.18 to 2.32 Å", "replaces_atom": 71, "counts_as_the_interface": true, "energy_eV": {"r2SCAN": 0.0, "HSE06": 0.0}, "electron_barrier_shift_eV": {"r2SCAN": -0.26, "HSE06": -0.31}}, {"relaxed_in": "r2SCAN", "place": "the first atomic layer of Si", "sort": "in place of Si", "height_over_the_boundary_A": -1.2, "neighbours": "1 Co at 2.36 Å and 3 Si at 2.41 to 2.43 Å", "replaces_atom": 72, "counts_as_the_interface": true, "energy_eV": {"r2SCAN": 1.35}, "electron_barrier_shift_eV": {"r2SCAN": -0.3}}, {"relaxed_in": "r2SCAN", "place": "the first atomic layer of CoSi₂", "sort": "in place of Si", "height_over_the_boundary_A": 0.8, "neighbours": "3 Co at 2.29 Å", "replaces_atom": 73, "counts_as_the_interface": true, "energy_eV": {"r2SCAN": 1.12}, "electron_barrier_shift_eV": {"r2SCAN": 0.04}}, {"relaxed_in": "r2SCAN", "place": "the interior of CoSi₂", "sort": "in place of Co", "height_over_the_boundary_A": 7.5, "neighbours": "8 Si at 2.52 to 2.61 Å", "replaces_atom": 113, "counts_as_the_interface": false, "energy_eV": {"r2SCAN": 1.67}}, {"relaxed_in": "r2SCAN", "place": "the interior of CoSi₂", "sort": "in place of Si", "height_over_the_boundary_A": 8.1, "neighbours": "4 Co at 2.23 to 2.26 Å", "replaces_atom": 115, "counts_as_the_interface": false, "energy_eV": {"r2SCAN": 1.72, "HSE06": 1.57}}], "change_in_an_electrons_potential_energy": {"about": "In r²SCAN, with the dopant on that lowest site: the median over the other atoms in slices of 4 Å, against the deep atoms of Si.", "height_over_the_boundary_A": [-30, -27, -22, -17, -14, -10, -6, -1, 2, 6, 10, 14, 17], "eV": [0.0, 0.0, 0.0, 0.0, 0.0, 0.0, 0.0, 0.17, 0.32, 0.27, 0.26, 0.26, 0.26]}, "why_null": ["For r²SCAN's partition energy and HSE06's partition energy: a site's form may exist only in a dense sheet, and no wider cell bore it out."], "structures": {"about": "Cartesian positions in Å, both relaxed in r²SCAN. The doped one has the lowest site at the interface, and began from PET-MAD's relaxed structure. Atoms count from 1.", "cell": [[7.6993, 0.0, 0.0], [-3.8496, 6.6678, 0.0], [0.0, 0.0, 61.9063]], "boundary_z": 38.22, "held_atoms": [1, 2, 8, 9, 15, 16, 22, 23, 29, 30, 31, 32, 120, 122, 123, 131, 133, 134, 142, 144, 145, 153, 155, 156], "clean": ["Si -1.916 3.330 7.995", "Si 0.008 4.442 8.755", "Si 0.011 4.439 11.109", "Si 1.936 5.550 11.895", "Si 1.938 5.548 14.251", "Si -3.836 6.660 15.037", "Si -3.834 6.658 17.394", "Si -3.840 6.665 7.995", "Si 1.934 1.108 8.755", "Si 1.936 1.105 11.109", "Si 3.861 2.217 11.895", "Si 3.863 2.215 14.251", "Si -1.911 3.326 15.037", "Si -1.909 3.324 17.394", "Si 1.934 3.331 7.996", "Si 3.859 4.442 8.755", "Si 3.861 4.439 11.109", "Si -1.913 5.550 11.895", "Si -1.911 5.548 14.252", "Si 0.013 6.660 15.037", "Si 0.015 6.658 17.394", "Si 0.009 6.664 7.995", "Si 5.783 1.107 8.755", "Si 5.786 1.105 11.109", "Si 0.011 2.217 11.895", "Si 0.013 2.215 14.251", "Si 1.938 3.326 15.037", "Si 1.940 3.324 17.394", "H -1.917 3.331 6.500", "H -3.843 6.665 6.500", "H 1.934 3.329 6.501", "H 0.007 6.664 6.500", "Si 1.940 1.101 18.180", "Si 1.942 1.100 20.537", "Si 3.867 2.211 21.322", "Si 3.869 2.209 23.679", "Si -1.906 3.320 24.465", "Si -1.904 3.319 26.822", "Si 0.021 4.430 27.608", "Si 0.022 4.428 29.965", "Si 1.947 5.540 30.750", "Si 0.015 4.435 18.180", "Si 0.017 4.433 20.537", "Si 1.942 5.545 21.322", "Si 1.944 5.543 23.679", "Si -3.831 6.654 24.465", "Si -3.828 6.652 26.822", "Si 1.946 1.096 27.608", "Si 1.947 1.094 29.965", "Si 3.872 2.206 30.750", "Si 5.790 1.101 18.180", "Si 5.792 1.100 20.537", "Si 0.017 2.211 21.322", "Si 0.019 2.209 23.679", "Si 1.944 3.320 24.465", "Si 1.946 3.319 26.822", "Si 3.870 4.430 27.608", "Si 3.872 4.428 29.965", "Si -1.903 5.540 30.750", "Si 3.865 4.435 18.180", "Si 3.867 4.434 20.537", "Si -1.908 5.545 21.322", "Si -1.906 5.543 23.679", "Si 0.019 6.654 24.465", "Si 0.021 6.652 26.822", "Si 5.795 1.096 27.608", "Si 5.797 1.095 29.965", "Si 0.022 2.206 30.750", "Si 1.948 5.539 33.107", "Si -3.827 6.650 33.893", "Si -3.823 6.648 36.241", "Si 1.951 1.092 37.137", "Si 0.019 2.199 39.100", "Si 0.023 2.205 33.107", "Si 1.948 3.316 33.893", "Si 1.952 3.315 36.241", "Si 3.876 4.426 37.137", "Si 1.944 5.532 39.100", "Co 5.794 1.087 39.485", "Si 5.798 1.085 41.914", "Si 1.945 3.310 40.379", "Co 0.021 6.643 42.619", "Si -0.001 6.655 44.929", "Si 0.017 2.200 43.371", "Co 0.020 4.421 39.484", "Si 0.024 4.419 41.914", "Si 3.870 6.644 40.379", "Co 5.795 3.309 42.619", "Si 5.773 3.321 44.929", "Si 1.941 5.534 43.371", "Si -1.902 5.538 33.108", "Si 0.023 6.650 33.893", "Si 0.027 6.648 36.241", "Si 5.801 1.092 37.138", "Si 3.869 2.199 39.100", "Si 3.873 2.205 33.107", "Si -1.902 3.316 33.893", "Si -1.898 3.314 36.241", "Si 0.026 4.426 37.137", "Si -1.905 5.532 39.100", "Co 1.944 1.087 39.484", "Si 1.949 1.085 41.914", "Si 5.795 3.310 40.379", "Co 3.870 6.643 42.619", "Si 3.849 6.655 44.929", "Si 3.866 2.200 43.371", "Co 3.869 4.421 39.485", "Si 3.874 4.419 41.914", "Si 0.020 6.644 40.379", "Co 1.946 3.309 42.619", "Si 1.924 3.321 44.929", "Si -1.908 5.534 43.371", "Co -1.926 5.544 45.662", "Si -1.922 5.541 47.957", "Si 5.772 1.100 46.368", "Co 3.847 4.433 48.674", "Si 3.862 4.424 50.980", "Si -0.007 6.658 49.381", "Co 1.934 3.315 51.678", "Si 1.925 3.321 53.972", "Si -1.920 5.540 52.421", "Co 0.000 2.209 54.689", "Si 3.850 4.431 55.406", "Co -0.001 2.210 45.662", "Si 0.003 2.207 47.957", "Si 3.847 4.434 46.368", "Co 5.772 1.099 48.674", "Si 5.787 1.091 50.980", "Si 1.918 3.324 49.381", "Co 0.009 6.649 51.678", "Si 0.000 6.654 53.972", "Si 0.004 2.206 52.421", "Co -1.925 5.543 54.689", "Si 5.774 1.097 55.406", "Co 1.924 5.544 45.662", "Si 1.928 5.541 47.957", "Si 1.922 1.100 46.368", "Co -0.003 4.433 48.674", "Si 0.012 4.424 50.980", "Si 3.843 6.658 49.381", "Co 5.783 3.315 51.678", "Si 5.774 3.321 53.972", "Si 1.929 5.540 52.421", "Co 3.850 2.209 54.689", "Si 0.000 4.431 55.406", "Co 3.848 2.210 45.662", "Si 3.853 2.207 47.957", "Si -0.003 4.434 46.368", "Co 1.922 1.099 48.674", "Si 1.937 1.091 50.980", "Si 5.768 3.324 49.381", "Co 3.858 6.649 51.678", "Si 3.850 6.654 53.972", "Si 3.854 2.206 52.421", "Co 1.925 5.543 54.689", "Si 1.925 1.097 55.406"], "doped": ["Si -1.916 3.330 8.036", "Si 0.008 4.442 8.796", "Si 0.021 4.445 11.150", "Si 1.947 5.557 11.937", "Si 1.958 5.560 14.293", "Si -3.815 6.672 15.079", "Si -3.805 6.675 17.436", "Si -3.840 6.665 8.036", "Si 1.934 1.108 8.796", "Si 1.946 1.111 11.150", "Si 3.872 2.223 11.936", "Si 3.883 2.226 14.292", "Si -1.891 3.338 15.078", "Si -1.880 3.341 17.434", "Si 1.934 3.331 8.036", "Si 3.859 4.442 8.796", "Si 3.871 4.445 11.150", "Si -1.902 5.557 11.936", "Si -1.891 5.560 14.293", "Si 0.034 6.672 15.078", "Si 0.045 6.675 17.435", "Si 0.009 6.664 8.036", "Si 5.783 1.107 8.796", "Si 5.796 1.111 11.150", "Si 0.022 2.223 11.936", "Si 0.033 2.226 14.292", "Si 1.959 3.337 15.078", "Si 1.970 3.341 17.435", "H -1.917 3.331 6.541", "H -3.843 6.665 6.541", "H 1.934 3.329 6.542", "H 0.007 6.664 6.541", "Si 1.971 1.120 18.222", "Si 1.981 1.124 20.579", "Si 3.907 2.236 21.366", "Si 3.917 2.240 23.724", "Si -1.855 3.353 24.511", "Si -1.844 3.357 26.870", "Si 0.083 4.470 27.660", "Si 0.095 4.474 30.022", "Si 2.027 5.589 30.813", "Si 0.046 4.453 18.220", "Si 0.056 4.457 20.576", "Si 1.981 5.569 21.362", "Si 1.991 5.573 23.718", "Si -3.783 6.685 24.502", "Si -3.774 6.688 26.858", "Si 2.001 1.132 27.642", "Si 2.009 1.134 29.996", "Si 3.933 2.245 30.779", "Si 5.820 1.120 18.221", "Si 5.830 1.124 20.578", "Si 0.056 2.236 21.363", "Si 0.066 2.240 23.720", "Si 1.991 3.352 24.505", "Si 2.001 3.356 26.862", "Si 3.926 4.468 27.646", "Si 3.935 4.469 30.002", "Si -1.842 5.582 30.786", "Si 3.895 4.453 18.221", "Si 3.906 4.457 20.578", "Si -1.868 5.569 21.363", "Si -1.858 5.573 23.720", "Si 0.068 6.685 24.506", "Si 0.077 6.688 26.863", "Si 5.853 1.132 27.646", "Si 5.861 1.135 30.002", "Si 0.086 2.244 30.787", "Si 2.044 5.598 33.181", "Si -3.714 6.719 33.951", "S -3.757 6.687 36.134", "Si 1.907 1.065 37.137", "Si -0.023 2.176 39.108", "Si 0.095 2.263 33.143", "Si 2.021 3.365 33.927", "Si 1.945 3.281 36.261", "Si 3.919 3.990 37.332", "Si 1.927 5.521 39.125", "Co 5.801 1.049 39.558", "Si 5.774 1.065 41.929", "Si 1.923 3.276 40.372", "Co -0.016 6.631 42.617", "Si -0.028 6.644 44.931", "Si -0.008 2.183 43.377", "Co -0.010 4.401 39.481", "Si -0.010 4.401 41.895", "Si 3.845 6.628 40.406", "Co 5.767 3.292 42.640", "Si 5.748 3.309 44.944", "Si 1.912 5.515 43.365", "Si -1.820 5.576 33.142", "Si 0.098 6.692 33.927", "Si -0.006 6.656 36.261", "Si 5.444 1.344 37.330", "Si 3.829 2.173 38.999", "Si 3.928 2.239 33.129", "Si -1.851 3.348 33.911", "Si -1.804 3.368 36.244", "Si 0.084 4.455 37.174", "Si -1.945 5.504 39.107", "Co 1.875 1.045 39.458", "Si 1.907 1.062 41.899", "Si 5.746 3.279 40.398", "Co 3.845 6.629 42.654", "Si 3.824 6.645 44.950", "Si 3.840 2.182 43.369", "Co 3.842 4.443 39.559", "Si 3.843 4.409 41.931", "Si -0.018 6.638 40.373", "Co 1.917 3.282 42.618", "Si 1.897 3.307 44.932", "Si -1.934 5.518 43.378", "Co -1.947 5.531 45.674", "Si -1.939 5.533 47.966", "Si 5.748 1.086 46.372", "Co 3.831 4.425 48.678", "Si 3.850 4.423 50.985", "Si -0.019 6.650 49.384", "Co 1.925 3.313 51.681", "Si 1.925 3.321 53.972", "Si -1.926 5.536 52.420", "Co 0.000 2.209 54.689", "Si 3.850 4.431 55.406", "Co -0.025 2.202 45.673", "Si -0.013 2.200 47.965", "Si 3.822 4.421 46.373", "Co 5.757 1.090 48.678", "Si 5.773 1.090 50.984", "Si 1.905 3.316 49.385", "Co 0.000 6.646 51.680", "Si 0.000 6.654 53.972", "Si -0.002 2.203 52.420", "Co -1.925 5.543 54.689", "Si 5.774 1.098 55.406", "Co 1.896 5.530 45.661", "Si 1.910 5.533 47.959", "Si 1.900 1.088 46.375", "Co -0.018 4.425 48.680", "Si 0.001 4.423 50.984", "Si 3.828 6.649 49.382", "Co 5.774 3.313 51.680", "Si 5.774 3.321 53.972", "Si 1.923 5.536 52.420", "Co 3.850 2.209 54.689", "Si 0.000 4.431 55.406", "Co 3.822 2.198 45.665", "Si 3.834 2.199 47.961", "Si -0.025 4.422 46.374", "Co 1.907 1.090 48.680", "Si 1.926 1.090 50.986", "Si 5.753 3.314 49.384", "Co 3.849 6.647 51.679", "Si 3.850 6.654 53.972", "Si 3.848 2.202 52.421", "Co 1.925 5.543 54.689", "Si 1.925 1.098 55.406"]}, "notes_on_the_results": {"warnings": ["On some of the other sites r²SCAN's Fermi level reaches a band edge, which limits their shifts.", "On one or more of the main sites, an atom beside S bonds to one beside its copy in the next cell. A lone dopant may not be able to take that form, so any values at the lower density are the better guide.", "In r²SCAN the segregation energy from Si changes by −0.23 eV at the lower density, so the main value isn't a lone dopant's.", "In r²SCAN the segregation energy from CoSi₂ changes by +0.52 eV at the lower density, so the main value isn't a lone dopant's."]}, "run_times": ["r²SCAN relaxation in our DFT code, 30 runs (156 to 157 atoms): 139 to 556 s each on 16 vCPUs (AMD EPYC).", "search of the dopant's sites with the learned potential PET-MAD (156 atoms): 637 s on 16 vCPUs (AMD EPYC).", "r²SCAN single point in our DFT code, 24 runs (2 to 156 atoms): 3 to 569 s each on 16 vCPUs (AMD EPYC).", "HSE06 single point in our DFT code, 10 runs (156 atoms): 203 to 427 s each on 32 vCPUs (AMD EPYC).", "r²SCAN relaxation in our DFT code, 4 runs (468 atoms): 706 to 937 s each on 32 vCPUs (AMD EPYC).", "r²SCAN single point in our DFT code, 4 runs (468 atoms): 395 to 759 s each on 32 vCPUs (AMD EPYC).", "r²SCAN band edges of a bulk crystal in our DFT code, 2 runs (2 atoms): 5 s each on 16 vCPUs (AMD EPYC).", "HSE06 band edges of a bulk crystal in our DFT code (2 atoms): 7 s on 16 vCPUs (AMD EPYC)."]}